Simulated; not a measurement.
{"formula": "PbO", "space_group": "Cmce", "property": "Bader charges", "method": {"name": "r²SCAN+rVV10, with Bader's analysis of the density", "program": "our DFT code", "known_error": "In our tests on over 100 crystals, our DFT code's and VASP's mean charges of an element differed by 0.01 e in the median, and by about 0.3 e at most, in perchlorates, where our DFT code's match a calculation with all the electrons."}, "notes": ["A Bader charge is not an oxidation state: in a salt it's usually smaller, and in an alloy it also counts how the atoms share the space.", "Our own script averages the atoms' charges, and gives any maximum of the density on a bond between two like atoms of a non-metal or metalloid to those atoms.", "The values leave out spin–orbit coupling.", "The remaining notes are on the crystal's structure and ground state.", "The gap in r²SCAN+rVV10 is typically 20 to 30% too narrow, by our tests.", "With spin–orbit coupling a gap in r²SCAN+rVV10 is usually too narrow, so it needn't be nearer the real one than the gap without."], "caution": "The crystal's structure or ground state is in some doubt; see the notes after the results.", "structure": {"cell": {"a": 4.867, "b": 5.093, "c": 12.068}, "sites": [["Pb", "8f", 0, 0.2405, 0.1352], ["O", "8f", 0, 0.1819, 0.3175]], "relaxed_in": "r²SCAN+rVV10", "starting_structure": "a calculated one from the Open Quantum Materials Database"}, "values": {"mean_charges_e": {"Pb": 1.24, "O": -1.24}, "mean_basin_volumes_Å3": {"Pb": 23.9, "O": 13.5}}, "ground_state": {"method": "r²SCAN+rVV10", "program": "our DFT code", "energy_above_hull_meV_per_atom": 35, "magnetic_order": "none"}, "notes_on_the_results": {"notes": ["The remaining notes are on the crystal's structure and ground state.", "The crystal lies 35 meV per atom above another structure of this formula, a measured one (COD 9012701) in space group P4/nmm."]}, "run_times": {"this_property": ["Our DFT code, r²SCAN+rVV10 single point with Bader charges (8 atoms, 256 k-points): 14 s on 4 vCPUs (AMD EPYC)."]}}